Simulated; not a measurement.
{"formula": "NbTe2", "space_group": "Fmm2", "property": "magnetic ground state among collinear orders", "method": {"name": "r²SCAN+rVV10", "program": "dft", "known_error": "On metals with no moment on V to Ni or in an f shell in our tests, it told rightly whether a magnet has a net moment or is an antiferromagnet in 4 of 7, gave moments to 7 of 18 that have no magnetic order, and made weak magnets' moments several times too large. Its competing phases and elements may have used any of our builds. Put on one zero, their energies agreed within 0.13 meV per atom in nine of ten, but about one magnetic run in fifty ended in another state."}, "notes": ["The moments are spins alone, and a site's is that within a sphere whose radius is about 0.4 of its atom's shortest bond.", "The values with spin–orbit coupling rest on a further run, with no atom moved and the spins started along c. All the others leave it out.", "r²SCAN+rVV10 can give a metal moments that are too large, or that the real one lacks, and can choose the wrong order."], "caution": "Some of these results are doubtful; see the notes after them.", "values": {"magnetic_order": "ferromagnetic", "kind_of_order_is_decided_in_this_method": false, "net_moment_μB_per_formula_unit": 0.87, "magnetisation_T": 0.12, "site_moments_μB": {"Nb": 0.61}, "spin_polarisation_at_fermi_level_percent": -39, "with_spin_orbit": {"sizes_of_spin_moments_μB": {"Nb": 0.6}, "net_spin_moment_μB_per_formula_unit": 0.86}, "without_it_on_the_same_k_points": {"sizes_of_spin_moments_μB": {"Nb": 0.61}, "net_spin_moment_μB_per_formula_unit": 0.88}, "list_of_orders": [{"order": "spins opposed in none of the Nb–Nb pairs at 3.70 Å and half at 7.32 Å", "energy_meV_per_magnetic_atom": -0.4}, {"order": "spins opposed in none of the Nb–Nb pairs at 3.70 Å and all at 7.32 Å", "energy_meV_per_magnetic_atom": -0.2}, {"order": "parallel spins", "energy_meV_per_magnetic_atom": 0}, {"order": "spins opposed in half of the Nb–Nb pairs at 3.70 Å and all at 7.32 Å (0.2 to 0.6 μB on Nb)", "energy_meV_per_magnetic_atom": 4.5}, {"order": "spins opposed in all of the Nb–Nb pairs at 3.70 Å and none at 7.32 Å (0.2 μB on Nb)", "energy_meV_per_magnetic_atom": 34}]}, "structure": {"cell": {"a": 3.721, "b": 14.172, "c": 6.39}, "sites": [["Nb", "4a", 0, 0, 0], ["Te", "8c", 0, 0.1285, 0.3344]], "relaxed_in": "r²SCAN+rVV10", "starting_structure": "a calculated one from the Alexandria database"}, "ground_state": {"method": "r²SCAN+rVV10", "program": "dft", "energy_above_hull_meV_per_atom": 11}, "notes_on_the_results": {"notes": ["By their coarse meshes of k-points, the list's energies can be several meV off.", "The polarisation is averaged over about 0.1 eV, and is negative since it favours the minority spin.", "In a separate calculation of its elastic constants at 0 K, a strain lowered the structure's energy, so it came out mechanically unstable. These values are for it undistorted.", "The crystal lies 11 meV per atom above another structure of this formula, a measured one (COD 2310357) in space group C2/m.", "The magnetic order is undecided, since the lowest states are too close to rank with confidence. One of them has opposed spins and no net moment, and the values are for another.", "No state is clearly lower than this one, of those found from ten collinear starts. The list's distances and energies, per Nb, are from rougher runs with fewer k-points, on the structure relaxed from parallel spins. With the two compared states relaxed and with the full k-points, the best other state lies 0.2 meV per Nb lower. That is so slight that parallel spins are shown by convention. The list leaves out further states, from +5.2 up."]}}